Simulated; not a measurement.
{"formula": "Co3AlO6", "space_group": "C2/m", "property": "relaxed structure and formation energy", "method": {"name": "r²SCAN+U (U = 2.3 eV on Co)", "program": "dft", "known_error": "On oxides and halides with a U in our tests, it missed measured formation enthalpies by 0.03 eV per atom and volumes by 1% on average. Its competing phases and elements may have used any of our builds. Put on one zero, their energies agreed within 0.13 meV per atom in nine of ten, but about one magnetic run in fifty ended in another state."}, "notes": ["A learned potential took the relaxation's first steps, and DFT finished it. No distortion of lower symmetry was looked for, except any that an order of spins or orbitals brings, so the crystal may be unstable against one.", "The hull is built from a list of measured and predicted phases of these elements, in the same method. Most of those were relaxed by a learned potential and then loosely by DFT, which in a few left the potential's cell as it was.", "The energies of the metals with a U, and of O₂, F₂ and Cl₂, each have a shift that is fitted to measured formation enthalpies.", "The states at the Fermi level are averaged over about 0.1 eV.", "A label such as Co1 counts that element's sites, in the structure's order.", "The formation energy is relative to Co's fitted energy, fcc Al and O₂'s fitted energy.", "r²SCAN+U can choose the wrong magnetic order, or give one to a crystal that really has none."], "caution": "Some of these results are doubtful; see the notes after them.", "values": {"formation_energy_eV_per_atom": -1.656, "energy_above_hull_meV_per_atom": 109, "band_gap_eV": 0.0, "states_at_fermi_level_per_eV_per_atom": 0.13, "unenhanced_sommerfeld_coefficient_mJ_per_K2_per_mol_of_atoms": 0.3, "density_g_per_cm3": 5.12, "volume_Å3_per_atom": 9.71, "magnetic_order": "ferromagnetic", "kind_of_order_is_decided_in_this_method": true, "net_moment_μB_per_formula_unit": 6.0, "dimensions_of_bonding": 3, "is_polar": false, "nearest_neighbours_Å": {"Co–O": 1.8, "Al–O": 1.85}, "neighbours": {"Co1 and Co5": "6 O at 1.86 to 1.94 Å [CoO₆ octahedron, angles 82 to 98°]", "Co2 and Co4": "4 O at 1.80 to 1.96 Å [CoO₄ tetrahedron, angles 104 to 115°]", "Co3": "4 O (1 at 1.90, 2 at 1.94 and 1 at 1.95 Å) [CoO₄ tetrahedron, angles 107 to 114°]", "Al1 and Al2": "6 O at 1.85 to 1.93 Å [AlO₆ octahedron, angles 81 to 97°]", "O1, O3, O5 and O6": "1 Al at 1.87 to 1.93 Å and 3 Co at 1.93 to 1.96 Å", "O2 and O4": "3 Co at 1.86 to 1.90 Å", "O7 and O8": "2 Co at 1.80 to 1.90 Å and 1 Al at 1.85 to 1.86 Å", "O9": "2 Al at 1.91 and 1.92 Å and 2 Co at 1.92 and 1.94 Å"}, "shortest_distances_of_other_pairs_Å": {"Co–Al": 2.82, "Co–Co": 2.85, "Al–Al": 2.9}, "lowest_mixture_of_other_formulas": [{"formula": "Co3O4", "space_group": "Fd-3m", "share_of_atoms": 0.7, "formation_energy_eV_per_atom": -1.309, "structure_is_from": "the Materials Project"}, {"formula": "Al2O3", "space_group": "R-3c", "share_of_atoms": 0.25, "formation_energy_eV_per_atom": -3.397, "structure_is_from": "the Materials Project"}, {"formula": "O2", "share_of_atoms": 0.05}], "energy_above_that_mixture_meV_per_atom": 109}, "structure": {"cell": {"a": 9.801, "b": 5.733, "c": 13.833, "beta": 90.48}, "sites": [["Co", "4e", 0.25, 0.25, 0], ["Co", "4i", 0.0119, 0, 0.8805], ["Co", "4i", 0.3313, 0, 0.7922], ["Co", "4i", 0.3398, 0, 0.547], ["Co", "8j", 0.0848, 0.2489, 0.6656], ["Al", "4i", 0.1637, 0, 0.3371], ["Al", "4i", 0.3341, 0, 0.1665], ["O", "4i", -0.0019, 0, 0.2611], ["O", "4i", 0.1631, 0, 0.5972], ["O", "4i", 0.1799, 0, 0.0797], ["O", "4i", 0.317, 0, 0.9294], ["O", "4i", 0.3329, 0, 0.4071], ["O", "4i", 0.4811, 0, 0.2541], ["O", "8j", 0.0805, 0.238, 0.4048], ["O", "8j", 0.1003, 0.2645, 0.9126], ["O", "8j", 0.2446, 0.2829, 0.7458]], "relaxed_in": "r²SCAN+U (U = 2.3 eV on Co)", "before_relaxation": {"source": "a calculated one from the Materials Project", "space_group": "C2/m", "cell": {"a": 10.103, "b": 5.832, "c": 14.067, "beta": 91.04}, "sites": [["Co", "4e", 0.25, 0.25, 0], ["Co", "4i", 0.0099, 0, 0.8828], ["Co", "4i", 0.3301, 0, 0.794], ["Co", "4i", 0.3367, 0, 0.5465], ["Co", "8j", 0.0814, 0.2462, 0.6642], ["Al", "4i", 0.1667, 0, 0.3333], ["Al", "4i", 0.3347, 0, 0.1652], ["O", "4i", 0.0082, 0, 0.2553], ["O", "4i", 0.1675, 0, 0.5991], ["O", "4i", 0.1811, 0, 0.078], ["O", "4i", 0.3149, 0, 0.9319], ["O", "4i", 0.3263, 0, 0.4113], ["O", "4i", 0.4834, 0, 0.2467], ["O", "8j", 0.0885, 0.241, 0.4017], ["O", "8j", 0.1034, 0.2606, 0.9132], ["O", "8j", 0.2453, 0.2846, 0.7498]]}}, "notes_on_the_results": {"notes": ["Through its 4 to 6 O, each Co shares edges with 0 to 2 Co and 0 to 3 Al, and corners with 6 Co (Co–O–Co 117 to 125°) and 0 to 5 Al. Through its 6 O, each Al shares edges with 4 Co and 1 Al, and corners with 6 Co.", "No other structure of this formula was found to lie lower.", "In its magnetic order, a distortion strains the crystal by up to 0.3% and shifts atoms by up to 0.03 Å, which is averaged out in the structure that is given.", "Occupations of the d shells' natural orbitals, out of 1 for each spin, with U = 2.3 eV on Co: Co1, majority 1.00 × 2, 0.99, 0.39, 0.36 and minority 0.99 × 2, 0.81, 0.37, 0.32; Co2, majority 1.00 × 2, 0.99 × 3 and minority 0.99, 0.43, 0.24, 0.19, 0.18; Co3, majority 1.00 × 2, 0.99 × 3 and minority 0.98, 0.85, 0.13, 0.12 × 2; Co4, majority 1.00 × 2, 0.99 × 3 and minority 0.94, 0.38, 0.30, 0.21, 0.18. Other sites are left out.", "The electrons with a U may settle in several states, and this is the lowest that a search found in this cell.", "The crystal comes out as a metal with its U, which suits insulators: a U favours moments, and an order of charges or orbitals that would open a gap can be missed."]}, "run_times": {"relaxation_and_ground_state": ["The learned potential PET-OMat, first guess at the structure, which DFT may not use (40 atoms): 14 s on 4 vCPUs (AMD EPYC).", "r²SCAN+U single point, 76 runs: from 16 s (40 atoms, 24 k-points, spin-polarised, light settings) to 6.8 min (40 atoms, 252 k-points, spin-polarised) on 16 vCPUs, summing to 89 min.", "r²SCAN+U search for the lowest filling of the orbitals, 2 runs (40 atoms, 9 k-points, spin-polarised, light settings): 17 to 37 min each on 4 vCPUs (AMD EPYC).", "r²SCAN+U search for the lowest filling of the orbitals, 3 runs (40 atoms, 9 k-points, spin-polarised, light settings): 41 s to 22 min each on 16 vCPUs, summing to 38 min.", "r²SCAN+U relaxation, 14 runs (spin-polarised): from 1.8 min (40 atoms, 50 k-points, 10 steps) to 9.0 min (40 atoms, 140 k-points, 16 steps) on 16 vCPUs (AMD EPYC), summing to 63 min.", "r²SCAN+U single point, 11 runs (spin-polarised, light settings): from 81 s (40 atoms, 72 k-points) to 7.5 min (80 atoms, 36 k-points) on 16 vCPUs, summing to 33 min.", "r²SCAN+U relaxation (40 atoms, 252 k-points, spin-polarised, 2 steps): 17 min on 32 vCPUs (Intel Xeon).", "r²SCAN+U single point with band energies, 3 runs (40 atoms, 252 k-points, spin-polarised): from 2.1 min (bands at 8 k-points) to 3.2 min (bands at 146 k-points) on 16 vCPUs (AMD EPYC), summing to 8.4 min.", "Together these used 74 vCPU-hours."]}}